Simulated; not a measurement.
{"formula": "Co5B2P", "space_group": "I4/mcm", "property": "optical response and colour of a metal", "method": {"name": "r²SCAN", "program": "dft", "known_error": "In our tests on 21 metals, its reflectance near 633 nm missed the measured one by 4 percentage points in the median, but by 19 to 28 in copper, TiN and AuAl₂, and in an earlier test by 38 in VN."}, "notes": ["The spectrum is that of independent particles, without local fields or spin–orbit coupling. The free electrons' damping isn't calculated, but taken as 0.1 eV. The transitions between bands are smeared by 0.1 eV, and their lifetimes, which would smooth peaks and dips, are left out.", "A reflectance is a flat surface's at normal incidence, and the colour is that of its mirror reflection in daylight. They and ε are means over polarisations. The film is free-standing and has that mean ε, and the sunlight is AM1.5G. The sphere is far smaller than the wavelength, and a value for a range is a mean over photon energy.", "These are the figures of the magnetic order that is given, and can change much with that order. The plasma energy and colour can be far off if the moments are false.", "The lowest plasmon is taken as the first energy at which ε₁ rises through zero with an ε₂ under 2, or under 5 if that zero is sharp. The strongest peak of energy loss can lie far higher. Over 8 eV ε₁ often grazes zero, so the plasmon can be many eV wide, and another zero could have counted. Its energy hasn't been tested against measurement.", "The remaining notes are on the crystal's structure and ground state.", "r²SCAN puts the magnetic metals Cr, Fe and Co too low in energy beside many of their compounds, so one that has been made can seem unstable, most of all where that element is among its competing phases.", "r²SCAN can give a metal moments that are too large, or that the real one lacks, and can choose the wrong order."], "values": {"unscreened_plasma_energy_of_free_electrons_eV": 3.06, "least_unscreened_plasma_energy_over_polarisations_eV": 2.89, "polarisation_of_plasmon_and_onset": "none, as they are those of the mean ε", "lowest_plasmon_eV": 23.13, "interband_onset_eV": null, "reflectance_percent": {"450 nm": 45, "550 nm": 52, "633 nm": 55, "650 nm": 55}, "permittivity_at_633_nm": {"ε1": -0.71, "ε2": 20}, "interband_ε2": {"0.5 eV": 53, "0.75 eV": 44, "1 eV": 41, "1.25 eV": 33, "1.5 eV": 27, "2 eV": 20, "3 eV": 12, "5 eV": 9.2}, "plasmonic_quality_−ε1/ε2_at_633_nm": 0.03, "colour_CIELAB": {"L*": 77, "a*": 1, "b*": 6, "C*": 6}, "sunlight_absorbed_by_an_opaque_piece_percent": 44, "daylight_through_a_10_nm_film_percent": 26, "width_of_hyperbolic_range_eV": 0.0, "absorption_of_a_small_sphere_in_water_um2_per_um3": {"400 to 700 nm": 16, "700 to 1350 nm": 4.8}, "mean_interband_ε2_from_800_to_2500_nm": 39}, "structure": {"cell": {"a": 5.439, "c": 9.88}, "sites": [["Co", "4c", 0, 0, 0], ["Co", "16l", 0.1649, 0.6649, 0.1396], ["B", "8h", 0.3776, 0.8776, 0], ["P", "4a", 0, 0, 0.25]], "relaxed_in": "r²SCAN", "starting_structure": "a calculated one from the Materials Project"}, "ground_state": {"method": "r²SCAN", "program": "dft", "energy_above_hull_meV_per_atom": 62, "magnetic_order": "ferromagnetic"}, "notes_on_the_results": {"notes": ["The DFT code found the electrons' ground state again for the spectrum, with its own PAW datasets, at the structure that an earlier build had relaxed. The spectrum's ε₁ includes, at each photon energy, the part from the empty bands above those that are summed, and from the atoms' cores where their datasets allow that.", "The free electrons' plasma energy is 3.06 eV (3.1 across c and 2.9 along c). The mean ε₁ first rises through zero at 0.60 eV, but with an ε₂ of 48 that is too damped to count as a plasmon. The lowest zero that is sharp, or has little loss, is the plasmon at 23.13 eV.", "The mean ε₂ of the transitions between bands is already over 1 at 0.3 eV, the lowest energy that is looked at, so no onset is given. A clear window, in which it stays under 1 just above the plasmon, is looked for only where the plasmon lies under 5 eV.", "The absorption of a small sphere of it in water has no strong, clear peak between 0.5 and 5 eV, but rises to 42 μm² per μm³ by 5 eV. The sphere's plasmon needs ε₁ near −3.5 and a small ε₂.", "From 0.99 eV to 1.43 eV, ε₁ is negative for one polarisation and positive for another, and that is the widest of several such stretches. But to count as hyperbolic it has to be larger in size than ε₂ in both, and no such range is 0.05 eV wide. Within that stretch it comes nearest at 1.20 eV, where ε is −3.2 + 34i across c and 8.7 + 36i along c."]}, "run_times": {"this_property": ["r²SCAN single point with independent-particle optics (16 atoms, 600 k-points, 102 empty bands, k·p interpolation between the k-points, spin-polarised): 65 s on 16 vCPUs (Intel Xeon)."]}}